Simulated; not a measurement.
{"material": "Pm-3m FeNi₃(110) on I4₁/amd Sn(110)", "family": "joints between two conductors", "design": {"substrate": "Sn", "film": "FeNi3", "fit": 1}, "method": "One abrupt interface between two stoichiometric slabs in vacuum, at 0 K, with the film strained to the substrate. Indices are on the axes of each space group's standard setting. Each crystal was relaxed beforehand in r²SCAN+rVV10 in VASP. The learned potential PET-MAD ranked its faces and endings, and with D3 chose the arrangement, and but for magnetic metals and some other magnets set the film's thinning and inner displacements and each slab's far face, which DFT holds as they are. r²SCAN+rVV10 in our DFT code (PAW, 480 eV, dipole correction) relaxed up to 6 Å on each side of the interface, and the same atoms of each slab alone, for up to three pairs of endings. The values are those of the pair with the highest work of separation less the cost of its two cuts, which is the potential's less what the bare slabs gain in DFT.", "check_against_measurements": {"summary": "The works were compared with published values for 30 pairs. The 6 pairs of solid elements, whose values rest on estimated surface energies, were 0.27 J/m² off (root mean square), but the 24 of a metal on a carbide, nitride or boride, mostly measured as liquid drops and then raised by 28% (the median by which the solid metals' calculated surface energies exceed their liquids' measured surface tensions), were 1.3 J/m² too high on average, and their differences hardly beat predicting none (1.15 against 1.26 J/m²). The work functions of 41 faces, nearly all of elements, were 0.31 eV off, and 0.11 eV too low on average. Works between other compounds, and the distance, are unchecked. About a fifth of the library was added after this comparison: most of its magnets, ordered alloys and semimetals, every crystal of over 24 atoms, and those with Pr, Nd or a noble gas.", "properties": {"work of separation": {"bar": "missed, with an error in a change of 1.18 J/m², against a bar of 0.45 and 1.44 for predicting no change", "least_change_taken_as_resolved": "1.45 J/m²"}, "contact potential": {"bar": "missed, with an error in a change of 0.41 eV, against a bar of 0.30 and 0.82 for predicting no change", "least_change_taken_as_resolved": "0.45 eV"}}}, "warnings": ["Nothing tests how far the two crystals would react in time, or whether this interface could be grown. Other faces, endings or oxygen contents can give very different values."], "caution": "Some of these results are doubtful; see the notes after them.", "substrate": {"formula": "Sn", "space_group": "I4_1/amd", "lattice_lengths_A": [5.836, 5.836, 3.185], "face": "(110)", "cells_in_the_ending": 1, "outer_planes_before_relaxing": "Sn, Sn at 2.1 Å", "bare_work_function_eV": 4.56}, "film": {"formula": "FeNi3", "space_group": "Pm-3m", "lattice_lengths_A": [3.505, 3.505, 3.505], "face": "(110)", "cells_in_the_ending": 1, "outer_planes_before_relaxing": "Ni₂, FeNi at 1.2 Å, Ni₂ at 2.5 Å", "on_the_relaxed_bare_face": "each element's outermost atom lies at a depth of 0.0 Å for Ni and 1.1 Å for Fe", "note": "The lattice lengths are the unstrained crystal's, and the bare levels the strained film's.", "bare_work_function_eV": 4.36}, "fit": "3 cells of FeNi₃(110) on 4 of Sn(110), with [1-11] along [001], in 52.6 Å² and 84 atoms; the film is strained by +5.0% and −3.9% in the plane and −0.6% along its normal", "values": {"work_of_separation_J_per_m2": 3.08, "shortest_distance_across_A": 2.51, "contact_potential_eV": -0.21}, "standard_errors": {"work_of_separation_J_per_m2": 0.23, "contact_potential_eV": 0.14}, "definitions": {"work_of_separation_J_per_m2": "The energy to part the interface into two relaxed slabs, with the film still strained.", "shortest_distance_across_A": "The shortest distance between an atom of the substrate and one of the film.", "contact_potential_eV": "The film's work function less the substrate's, on the bare faces that join.", "standard_errors": "Rough allowances for tied endings, a field in a slab, charge in r²SCAN's bands or a semimetal's gap on the k-mesh. They aren't statistical, and leave out the method's own error."}, "search": ["the learned potential PET-MAD, with D3's dispersion, relaxed 32 placings of 2 pairs of endings, and has a work of separation of 3.22 J/m² for this one", "Sn ends, before relaxing and in one cell of its face, in Sn, Sn at 2.1 Å", "FeNi₃ ends, before relaxing and in one cell of its face, in Ni₂, FeNi at 1.2 Å, Ni₂ at 2.5 Å", "the potential has no spin, and was given Cr in place of Fe", "in the search, ferromagnetic FeNi₃ kept its bulk's structure throughout"], "other_endings": ["in the same DFT with FeNi₃ ending in FeNi, Ni₂ at 1.2 Å, FeNi at 2.5 Å, which ranks 0.42 J/m² behind: contact potential −0.48 eV and work of separation 2.63 J/m², with a bare work function of 4.08 eV for FeNi₃ and Ni–Sn nearest across (its joined cell's furthest atom, of Sn, moved 2.51 Å; less sure, for a rearranged joined cell and a slab that may have changed form)", "another pair of endings ties with the first, in this ranking or in the potential's alone, so its values could have come first"], "bonding": "shortest distance across 2.51 Å (Ni–Sn, the film's atom first); contacts within 1.17 times their covalent radii and 0.7 Å of both atoms' shortest: Ni–Sn 34.2 per nm² at 2.51–2.88 Å, Fe–Sn 3.8 per nm² at 2.76–2.82 Å", "structure": {"cell_A": [[-6.371, 0.0, 0.0], [0.0, -8.254, 0.0], [0.0, 0.0, 38.4]], "symbols": "Sn Sn Sn Sn Sn Sn Sn Sn Sn Sn Sn Sn Sn Sn Sn Sn Sn Sn Sn Sn Sn Sn Sn Sn Fe Ni Ni Ni Fe Ni Ni Ni Fe Ni Ni Ni Fe Ni Ni Ni Fe Ni Ni Ni Fe Ni Ni Ni Fe Ni Ni Ni Fe Ni Ni Ni Fe Ni Ni Ni Fe Ni Ni Ni Fe Ni Ni Ni Fe Ni Ni Ni Fe Ni Ni Ni Fe Ni Ni Ni Fe Ni Ni Ni", "substrate_atoms": 24, "positions_from_the_learned_potential_A": [[-3.18, -4.12, 7.57], [-3.97, -2.06, 9.56], [-4.77, -4.12, 11.69], [-2.06, -1.95, 13.75], [-3.22, -3.94, 15.73], [-4.77, -3.25, 18.2], [-1.59, -8.25, 7.57], [-2.38, -6.19, 9.56], [-3.18, -8.25, 11.69], [-0.45, -6.07, 13.75], [-1.83, -8.07, 15.85], [-1.94, -5.8, 18.1], [-6.37, -4.12, 7.57], [-0.79, -2.06, 9.56], [-1.58, -4.12, 11.69], [-5.28, -2.1, 13.84], [-0.2, -3.98, 15.83], [-2.02, -1.71, 18.17], [-4.77, -8.25, 7.57], [-5.56, -6.19, 9.56], [-6.36, -8.25, 11.69], [-3.6, -6.13, 13.77], [-5.13, -7.99, 15.53], [-4.68, -7.32, 18.24], [-2.32, -1.78, 30.83], [-4.45, -3.16, 30.83], [-4.45, -1.1, 29.6], [-2.32, -7.97, 29.6], [-0.2, -0.41, 28.37], [-2.32, -1.78, 28.37], [-2.32, -7.97, 27.13], [-4.45, -1.1, 27.13], [-2.32, -1.78, 25.9], [-0.2, -0.41, 25.9], [-4.45, -1.1, 24.67], [-2.32, -7.97, 24.67], [-0.2, -0.41, 23.44], [-2.32, -1.78, 23.44], [-2.32, -7.97, 22.21], [-4.45, -1.1, 22.21], [-2.32, -1.78, 20.98], [-0.2, -0.41, 20.98], [-4.45, -1.1, 19.75], [-2.32, -7.97, 19.75], [-4.45, -7.29, 30.83], [-0.2, -0.41, 30.83], [-0.2, -6.6, 29.6], [-4.45, -5.22, 29.6], [-2.32, -5.91, 28.37], [-4.45, -7.29, 28.37], [-4.45, -5.22, 27.13], [-0.2, -6.6, 27.13], [-4.45, -7.29, 25.9], [-2.32, -5.91, 25.9], [-0.2, -6.6, 24.67], [-4.45, -5.22, 24.67], [-2.32, -5.91, 23.44], [-4.45, -7.29, 23.44], [-4.45, -5.22, 22.21], [-0.2, -6.6, 22.21], [-4.45, -7.29, 20.98], [-2.32, -5.91, 20.98], [-0.2, -6.6, 19.75], [-4.45, -5.22, 19.75], [-0.2, -4.53, 30.83], [-2.32, -5.91, 30.83], [-2.32, -3.85, 29.6], [-0.2, -2.47, 29.6], [-4.45, -3.16, 28.37], [-0.2, -4.53, 28.37], [-0.2, -2.47, 27.13], [-2.32, -3.85, 27.13], [-0.2, -4.53, 25.9], [-4.45, -3.16, 25.9], [-2.32, -3.85, 24.67], [-0.2, -2.47, 24.67], [-4.45, -3.16, 23.44], [-0.2, -4.53, 23.44], [-0.2, -2.47, 22.21], [-2.32, -3.85, 22.21], [-0.2, -4.53, 20.98], [-4.45, -3.16, 20.98], [-2.32, -3.85, 19.75], [-0.2, -2.47, 19.75]], "relaxed_positions_A": [[-3.18, -4.12, 7.57], [-3.97, -2.06, 9.56], [-4.77, -4.12, 11.69], [-2.12, -1.94, 13.74], [-3.17, -3.93, 15.8], [-4.8, -3.3, 18.27], [-1.59, -8.25, 7.57], [-2.38, -6.19, 9.56], [-3.18, -8.25, 11.69], [-0.47, -6.06, 13.76], [-1.84, -8.03, 15.88], [-2.0, -5.78, 18.14], [-6.37, -4.12, 7.57], [-0.79, -2.06, 9.56], [-1.58, -4.12, 11.69], [-5.35, -2.09, 13.82], [-0.14, -3.93, 15.84], [-2.05, -1.69, 18.17], [-4.77, -8.25, 7.57], [-5.56, -6.19, 9.56], [-6.36, -8.25, 11.69], [-3.62, -6.1, 13.75], [-5.09, -7.99, 15.51], [-4.72, -7.38, 18.27], [-2.32, -1.78, 30.86], [-4.45, -3.16, 30.86], [-4.45, -1.09, 29.62], [-2.32, -7.97, 29.62], [-0.2, -0.41, 28.39], [-2.32, -1.78, 28.39], [-2.32, -7.97, 27.16], [-4.45, -1.09, 27.16], [-2.32, -1.78, 25.93], [-0.2, -0.41, 25.93], [-4.45, -1.1, 24.69], [-2.32, -7.97, 24.69], [-0.2, -0.4, 23.42], [-2.32, -1.78, 23.46], [-2.32, -7.96, 22.21], [-4.45, -1.11, 22.21], [-2.32, -1.75, 20.98], [-0.2, -0.39, 20.96], [-4.41, -1.16, 19.72], [-2.37, -7.92, 19.73], [-4.45, -7.28, 30.86], [-0.2, -0.41, 30.86], [-0.2, -6.6, 29.62], [-4.45, -5.22, 29.62], [-2.32, -5.91, 28.39], [-4.45, -7.28, 28.39], [-4.45, -5.22, 27.16], [-0.2, -6.6, 27.16], [-4.45, -7.28, 25.93], [-2.32, -5.91, 25.93], [-0.2, -6.6, 24.69], [-4.45, -5.22, 24.69], [-2.32, -5.9, 23.44], [-4.45, -7.29, 23.46], [-4.44, -5.24, 22.21], [-0.19, -6.58, 22.22], [-4.45, -7.32, 21.01], [-2.28, -5.88, 21.0], [-0.22, -6.59, 19.77], [-4.33, -5.3, 19.74], [-0.2, -4.53, 30.86], [-2.32, -5.91, 30.86], [-2.32, -3.85, 29.62], [-0.2, -2.47, 29.62], [-4.45, -3.16, 28.39], [-0.2, -4.53, 28.39], [-0.2, -2.47, 27.16], [-2.32, -3.85, 27.16], [-0.2, -4.53, 25.93], [-4.45, -3.16, 25.93], [-2.32, -3.84, 24.69], [-0.2, -2.47, 24.69], [-4.45, -3.17, 23.44], [-0.2, -4.53, 23.44], [-0.2, -2.47, 22.22], [-2.32, -3.83, 22.21], [-0.19, -4.53, 20.88], [-4.47, -3.19, 20.99], [-2.37, -3.79, 19.74], [-0.22, -2.43, 19.79]], "largest_force_eV_per_A": 0.064}, "notes_on_the_results": {"warnings": ["The joined cell has rearranged, moving an atom of Sn in Sn by 1.5 Å, and another search could end elsewhere.", "In the joined cell, through much of the slab of Sn, some distances between neighbours have changed by about 0.4 Å beyond any strain, so it may no longer have the structure that is named."]}, "run_times": ["structure search with the learned potential PET-MAD and D3 (84 atoms): 180 s on 16 vCPUs (AMD EPYC).", "r²SCAN+rVV10 relaxation of a slab in our DFT code, 5 runs (24 to 84 atoms): 60 to 869 s each on 16 vCPUs (Intel Xeon).", "r²SCAN+rVV10 single point of a slab in our DFT code, 2 runs (84 atoms): 324 to 376 s each on 60 vCPUs (Intel Xeon).", "r²SCAN+rVV10 single point of a slab in our DFT code, 3 runs (24 to 60 atoms): 45 to 311 s each on 16 vCPUs (Intel Xeon)."]}